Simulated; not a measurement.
{"formula": "K3Cr3TiO8", "space_group": "R-3m", "property": "magnetic ordering temperature, exchange couplings and magnons", "method": {"name": "r²SCAN+U (U = 1 eV on Cr and 1.4 eV on Ti) fit to collinear orders' energies, with a classical Monte Carlo", "program": "The DFT code and UppASD 6.0.2", "known_error": "On oxides and fluorides with a U it was mostly too low, and came within a quarter of the measured ordering temperature for 7 of 9 in our first test but only 1 of 11 in a second, where it gave 0.1 to 2 times the measured one, and it was far too high for a ferromagnetic iodide."}, "notes": ["These values belong to the calculated collinear order, which may well not be the real one, and another order would have others.", "The couplings are from the energies of collinear orders, with the relaxed crystal held. 14 runs were made, in cells of up to 30 atoms. The k-meshes have 24 to 64 points. The order's distortion, which is averaged out of the structure, is left out of these runs too. It lowers the calculated order, so the model can understate that order's stability and its ordering temperature.", "The model leaves out anisotropy, which can hold a collinear order against a small gain.", "The Curie–Weiss temperature is much rougher than an ordering temperature, and can have the wrong sign where couplings compete.", "A coupling's neighbours are the number of such pairs that an atom of its first site has, on average.", "With the same couplings, quantum spins S would have mean-field and Curie–Weiss temperatures (S + 1)/S times as large as these classical ones.", "With a U the couplings and magnons may still be too strong. Classical spins order too low, which can hide that in the temperature.", "The remaining notes are on the crystal's structure and ground state.", "In our tests on oxides, the gap in r²SCAN with a U missed measured ones by 0.5 eV on average, and was about as often too wide as too narrow.", "r²SCAN+U can choose the wrong magnetic order, or give one to a crystal that really has none."], "caution": "Some of these results are doubtful; see the notes after them.", "values": {"neel_temperature_K": null, "mean_field_temperature_K": null, "curie_weiss_temperature_K": -39, "model_keeps_the_order": false, "magnon_bandwidth_meV": null, "mean_spins_with_what_they_induce_μB": {"Cr": 3.0}, "chief_couplings": [{"pair": "Cr–Cr", "distance_Å": 3.0, "neighbours": 4, "spins": "67% opposed", "J_meV": -1.88}, {"pair": "Cr–Cr", "distance_Å": 5.19, "neighbours": 4, "spins": "33% opposed", "J_meV": 0.03}, {"pair": "Cr–Cr", "distance_Å": 5.99, "neighbours": 2, "spins": "67% opposed", "J_meV": -0.57}, {"pair": "Cr–Cr", "distance_Å": 5.99, "neighbours": 4, "spins": "67% opposed", "J_meV": -0.36}, {"pair": "Cr–Cr", "distance_Å": 6.36, "neighbours": 4, "spins": "33% opposed", "J_meV": -0.01}, {"pair": "Cr–Cr", "distance_Å": 7.03, "neighbours": 4, "spins": "67% opposed", "J_meV": -0.01}]}, "structure": {"cell": {"a": 5.993, "c": 18.368}, "sites": [["K", "9d", 0.5, 0, 0.5], ["Cr", "9e", 0.5, 0, 0], ["Ti", "3a", 0, 0, 0], ["O", "6c", 0, 0, 0.2777], ["O", "18h", 0.1631, 0.8369, 0.0558]], "relaxed_in": "r²SCAN+U (U = 1 eV on Cr and 1.4 eV on Ti)", "starting_structure": "a calculated one from the Alexandria database"}, "ground_state": {"method": "r²SCAN+U", "program": "dft", "energy_above_hull_meV_per_atom": 20, "magnetic_order": "antiferromagnetic"}, "notes_on_the_results": {"notes": ["They are fitted to E = −Σ J e·e over pairs of unit vectors, so a positive J favours parallel spins. There are 7 couplings, out to 7.0 Å, which take in those of longer bonds. Of the couplings, 1 is too small to tell from none, and taken as none. The fit misses the energies by 0.01 meV per spin, where those energies span 6.7 meV per spin.", "All of one atom's couplings add up to: Cr +3.40 meV. In such a sum each counts as positive where it favours this order. In the model, parallel spins lie 6.7 meV per spin above this order, with the structure held.", "Cooled in UppASD, the model ends in a spiral or canted state, 0.88 meV per spin below this order. That gain is 34.1% of the cooled state's energy. In that state the Cr–Cr pairs at 3.00 Å that are parallel in this order have a mean cosine of −0.50, and the Cr–Cr pairs at 3.00 Å that are opposed in this order have a mean cosine of −0.50.", "In a classical Monte Carlo (UppASD) the cooled state orders at 4.6 K, against 20 K in mean field. Since that state isn't the collinear order that was calculated, neither of its temperatures is given as a value. In one direction its order has next to no stiffness, since its layers or chains are hardly coupled or since couplings cancel, and a lone layer or chain of such spins never quite orders. So the Monte Carlo's figure is only an estimate: the temperature at which the order spreads across the finite sample that was simulated, or across one of its layers. Whether and where the real crystal orders would depend on its anisotropy and on quantum fluctuations, which are left out.", "The remaining notes are on the crystal's structure and ground state.", "In its magnetic order, a distortion shifts atoms by up to 0.01 Å, which is averaged out in the structure that is given."]}, "run_times": {"this_property": ["r²SCAN+U single point, 10 runs (30 atoms, spin-polarised): from 11 s (30 k-points) to 32 s (32 k-points) on 16 vCPUs (Intel Xeon), summing to 3.4 min.", "r²SCAN+U single point, 4 runs (spin-polarised): from 23 s (15 atoms, 4×4×4 k-mesh) to 59 s (30 atoms, 32 k-points) on 4 vCPUs (Intel Xeon), summing to 2.6 min.", "UppASD, classical Heisenberg Monte Carlo temperature scan with the model's ground state (6 spins and 66 couplings per cell, supercells of some thousands of spins): 95 s on 16 vCPUs (AMD EPYC).", "Together these used 90 vCPU-minutes."]}}